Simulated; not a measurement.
{"formula": "Y3TlC", "space_group": "Pm-3m", "property": "relaxed structure and formation energy", "method": {"name": "r²SCAN", "program": "our DFT code", "known_error": "On alloys and other crystals with few anions or none in our tests, it missed measured formation enthalpies by 0.05 eV per atom and volumes by 1.5% on average. Its competing phases and elements may have used one too. Put on one zero, their energies agreed within 0.13 meV per atom in nine of ten, but about one magnetic run in fifty ended in another state."}, "notes": ["A learned potential took the relaxation's first steps, and DFT finished it. No distortion of lower symmetry was looked for, except any that an order of spins or orbitals brings, so the crystal may be unstable against one.", "The values with spin–orbit coupling rest on a further run, with no atom moved. All the others leave it out. In our tests on six compounds, our DFT code and VASP differed by 0.01 eV per atom on average in the coupling's effect on the formation energy.", "The hull is built from a list of measured and predicted phases of these elements, in the same method. Most of those were relaxed by a learned potential and then loosely by DFT, which in a few left the potential's cell as it was.", "In our tests the cohesive energies of 22 transition metals missed by 0.4 eV per atom on average, and a compound carries its elements' errors in proportion.", "Without spin–orbit coupling, which lowers free atoms of Tl, Pb, Bi and Po, the cohesive energy is too high.", "Our list of phases has no other structure of this formula, so none was compared."], "caution": "Some of these results are doubtful; see the notes after them.", "values": {"formation_energy_eV_per_atom": -0.638, "energy_above_hull_meV_per_atom": 0, "cohesive_energy_eV_per_atom": 5.05, "band_gap_eV": 0.0, "states_at_fermi_level_per_eV_per_atom": 0.06, "unenhanced_sommerfeld_coefficient_mJ_per_K2_per_mol_of_atoms": 0.13, "density_g_per_cm3": 6.78, "volume_Å3_per_atom": 23.68, "magnetic_order": "none", "formation_energy_with_spin_orbit_eV_per_atom": -0.658, "band_gap_with_spin_orbit_eV": 0.0, "states_at_fermi_level_with_spin_orbit_per_eV_per_atom": 0.06, "dimensions_of_bonding": 3, "is_polar": false, "nearest_neighbours_Å": {"Y–C": 2.46, "Y–Tl": 3.47}, "neighbours": {"Y": "2 C at 2.46 Å (180° apart), 8 Y at 3.47 Å and 4 Tl at 3.47 Å", "Tl": "12 Y at 3.47 Å [cuboctahedron]", "C": "6 Y at 2.46 Å [CY₆ octahedron]"}, "lowest_mixture_of_other_formulas": [{"formula": "Y2C", "space_group": "R-3m", "share_of_atoms": 0.4, "formation_energy_eV_per_atom": -0.418, "structure_is_from": "the Materials Project"}, {"formula": "Y3Tl2", "space_group": "I4/mcm", "share_of_atoms": 0.333, "formation_energy_eV_per_atom": -0.51, "structure_is_by_analogy": true}, {"formula": "Y2TlC", "space_group": "P6_3/mmc", "share_of_atoms": 0.267, "formation_energy_eV_per_atom": -0.514, "structure_is_by_analogy": true}], "energy_above_that_mixture_meV_per_atom": -163}, "structure": {"cell": {"a": 4.91}, "sites": [["Y", "3c", 0, 0.5, 0.5], ["Tl", "1a", 0, 0, 0], ["C", "1b", 0.5, 0.5, 0.5]], "relaxed_in": "r²SCAN", "before_relaxation": {"source": "a calculated one from the Materials Project", "space_group": "Pm-3m", "cell": {"a": 4.91}, "sites": [["Y", "3c", 0, 0.5, 0.5], ["Tl", "1a", 0, 0, 0], ["C", "1b", 0.5, 0.5, 0.5]]}}, "notes_on_the_results": {"notes": ["The states at the Fermi level are averaged over about 0.1 eV. Its bands overlap so little that this average may be what gives it most of them, so they and the Sommerfeld coefficient are only rough.", "The formation energy is relative to hcp Y (ferromagnetic in r²SCAN, unlike the real metal; the moments lower it by about 40 meV per atom), hcp Tl and graphite.", "The relaxed crystal is itself among the listed phases, one from the Materials Project, and the Materials Project or the COD lists a sample in its space group.", "No lower state came from starting with parallel spins.", "It has no gap, as the valence and conduction bands overlap, by at least 0.14 eV.", "With spin–orbit coupling it has no gap, as the valence and conduction bands overlap by at least 0.07 eV. Without it there is none, as they overlap by at least 0.14 eV. The two overlaps come from different k-points, so a change in them needn't all be the coupling's.", "Its bands, in r²SCAN, touch or overlap only slightly, and that functional can close a real gap."]}, "run_times": {"relaxation_and_ground_state": ["Our DFT code, r²SCAN single point, 5 runs (5 atoms): from 5 s (256 k-points, light settings) to 7 s (256 k-points, spin-polarised, light settings) on 4 vCPUs (AMD EPYC), summing to 31 s.", "Our DFT code, r²SCAN relaxation (5 atoms, 500 k-points, 4 steps): 6 s on 4 vCPUs (AMD EPYC).", "Our DFT code, r²SCAN single point with band energies, 4 runs (5 atoms, 500 k-points): from 5 s (bands at 9 k-points) to 9 s (bands at 232 k-points) on 4 vCPUs (AMD EPYC), summing to 28 s.", "Our DFT code, r²SCAN single point with density of states (5 atoms, 256 k-points, 2,048-point k-mesh for the density of states): 4 s on 4 vCPUs (AMD EPYC).", "Our DFT code, r²SCAN+SOC single point with density of states (5 atoms, 256 k-points, 2,048-point k-mesh for the density of states): 9 s on 16 vCPUs (AMD EPYC).", "Our DFT code, r²SCAN+SOC single point with band energies (5 atoms, 256 k-points, bands at 9 k-points): 9 s on 4 vCPUs (AMD EPYC).", "Together these used 7.6 vCPU-minutes."]}}